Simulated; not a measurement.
{"formula": "CaNi2Si", "space_group": "Pmmn", "property": "relaxed structure and formation energy", "method": {"name": "r²SCAN", "program": "dft", "known_error": "On alloys and other crystals with few anions or none in our tests, it missed measured formation enthalpies by 0.05 eV per atom and volumes by 1.5% on average. Its competing phases and elements may have used any of our builds. Put on one zero, their energies agreed within 0.13 meV per atom in nine of ten, but about one magnetic run in fifty ended in another state."}, "notes": ["A learned potential took the relaxation's first steps, and DFT finished it. No distortion of lower symmetry was looked for, except any that an order of spins or orbitals brings, so the crystal may be unstable against one.", "The hull is built from a list of measured and predicted phases of these elements, in the same method. Most of those were relaxed by a learned potential and then loosely by DFT, which in a few left the potential's cell as it was.", "In our tests the cohesive energies of 22 transition metals missed by 0.4 eV per atom on average, and a compound carries its elements' errors in proportion.", "The states at the Fermi level are averaged over about 0.1 eV.", "The formation energy is relative to fcc Ca, ferromagnetic fcc Ni and diamond Si."], "values": {"formation_energy_eV_per_atom": -0.548, "energy_above_hull_meV_per_atom": 0, "cohesive_energy_eV_per_atom": 4.56, "band_gap_eV": 0.0, "states_at_fermi_level_per_eV_per_atom": 0.34, "unenhanced_sommerfeld_coefficient_mJ_per_K2_per_mol_of_atoms": 0.8, "density_g_per_cm3": 4.58, "volume_Å3_per_atom": 16.82, "magnetic_order": "none", "dimensions_of_bonding": 3, "is_polar": false, "nearest_neighbours_Å": {"Ni–Si": 2.31, "Ca–Ni": 2.87}, "neighbours": {"Ca": "8 Ni (2 at 2.87, 2 at 2.99 and 4 at 3.14 Å) and 6 Si (2 at 3.25, 2 at 3.39 and 2 at 3.50 Å)", "Ni": "3 Si at 2.31 Å, 3 Ni (1 at 2.40 and 2 at 2.43 Å) and 4 Ca (1 at 2.87, 1 at 2.99 and 2 at 3.14 Å)", "Si": "6 Ni at 2.31 Å and 6 Ca (2 at 3.25, 2 at 3.39 and 2 at 3.50 Å)"}, "shortest_distances_of_other_pairs_Å": {"Si–Si": 3.92, "Ca–Ca": 3.95}, "lowest_mixture_of_other_formulas": [{"formula": "Ca2Ni7Si3", "space_group": "Cm", "share_of_atoms": 0.429, "formation_energy_eV_per_atom": -0.518, "structure_is_from": "our own calculations"}, {"formula": "Ca3Ni4Si2", "space_group": "C2/m", "share_of_atoms": 0.321, "formation_energy_eV_per_atom": -0.485, "structure_is_from": "Alexandria"}, {"formula": "Ca2Ni3Si2", "space_group": "Pmma", "share_of_atoms": 0.25, "formation_energy_eV_per_atom": -0.559, "structure_is_by_analogy": true}], "energy_above_that_mixture_meV_per_atom": -30}, "measured": ["Measured on CaSiNi2 (P63/mmc): volume 17.16 Å³/atom (diffraction)."], "structure": {"origin_choice": 2, "cell": {"a": 3.947, "b": 6.384, "c": 5.342}, "sites": [["Ca", "2a", 0.25, 0.25, 0.1231], ["Ni", "4e", 0.25, 0.062, 0.611], ["Si", "2b", 0.25, 0.75, 0.3927]], "relaxed_in": "r²SCAN", "before_relaxation": {"source": "a calculated one from the Alexandria database", "space_group": "Pmmn", "origin_choice": 2, "cell": {"a": 3.948, "b": 6.489, "c": 5.376}, "sites": [["Ca", "2a", 0.25, 0.25, 0.1234], ["Ni", "4e", 0.25, 0.0611, 0.6144], ["Si", "2b", 0.25, 0.75, 0.3945]]}}, "notes_on_the_results": {"notes": ["Another structure of this formula, a measured one (COD 1534602) in space group P6_3/mmc, lies 2 meV per atom above the crystal, which counts as a tie, and has nearly the same volume.", "No lower state came from starting with parallel spins."]}, "run_times": {"relaxation_and_ground_state": ["The learned potential PET-OMat, first guess at the structure, which DFT may not use (8 atoms): 11 s on 4 vCPUs (AMD EPYC).", "r²SCAN single point, 5 runs (8 atoms): from 9 s (240 k-points, light settings) to 20 s (672 k-points) on 4 vCPUs (AMD EPYC), summing to 70 s.", "r²SCAN relaxation, 2 runs (8 atoms): 9 s (280 k-points, 5 steps) and 12 s (672 k-points, 4 steps) on 16 vCPUs (AMD EPYC).", "r²SCAN single point with band energies (8 atoms, 320 k-points, bands at 290 k-points): 10 s on 16 vCPUs (AMD EPYC).", "Together these used 14 vCPU-minutes."]}}